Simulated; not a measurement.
{"formula": "Sr3OsO6", "space_group": "P-1", "property": "surface energy and work function", "of": {"face": "(1 0 0)", "terminations": ["half a plane of O, with 2 Sr at 0.19 Å beneath it as cut", "half a plane of O, with O at 1.64 Å and O at 1.83 Å beneath it as cut"]}, "method": {"name": "r²SCAN on a slab", "program": "dft"}, "notes": ["The cut leaves half of one plane on each side, and a face that ends in a whole plane can have very different values.", "The slab's two sides differ, so its energy and stress are their means, and any pair of numbers is in the order of the terminations.", "The slab is bare and stoichiometric. A learned potential (PET-OMat) chose its cut and starting positions, from which r²SCAN relaxed it, with its middle held.", "The values leave out spin–orbit coupling.", "The remaining notes are on the crystal's structure and ground state.", "Without a U, r²SCAN can turn an insulating oxide or halide with moments into a metal.", "The magnetic orders were compared without spin–orbit coupling, which is strong on Os, and can change which is lowest.", "r²SCAN can give a metal moments that are too large, or that the real one lacks, and can choose the wrong order."], "caution": "Some of these results are doubtful; see the notes after them.", "values": {"mean_surface_energy_J_per_m2": null, "work_function_eV": null}, "structure": {"cell": {"a": 5.825, "b": 5.846, "c": 5.914, "alpha": 90.05, "beta": 118.63, "gamma": 119.01}, "sites": [["Sr", "1a", 0, 0, 0], ["Sr", "2i", 0.4953, 0.2598, 0.7248], ["Os", "1g", 0, 0.5, 0.5], ["O", "2i", 0.0238, 0.7999, 0.362], ["O", "2i", 0.0687, 0.6798, 0.816], ["O", "2i", 0.4542, 0.6741, 0.6787]], "relaxed_in": "r²SCAN", "starting_structure": "a calculated one from the Open Quantum Materials Database", "slab": {"atoms": 80, "thickness_A": 17.0, "surface_cell": {"a": 8.31, "b": 8.32, "gamma": 89.3}}}, "ground_state": {"method": "r²SCAN", "program": "dft", "energy_above_hull_meV_per_atom": 30, "magnetic_order": "antiferromagnetic"}, "notes_on_the_results": {"notes": ["Those differ slightly, which adds to the error of any difference between the runs, and can by itself fail a check.", "More than 3.5 Å below the face, neighbouring atoms move 0.5 Å against each other as the slab relaxes, so it may no longer be a piece of this crystal. So its figures are unreliable, and none is given as a value.", "The cut breaks 18.8 Sr–O (2.38 to 2.79 Å) and 1.4 Os–O (1.96 Å) bonds per nm², besides 11.6 Sr–O (3.25 to 3.49 Å) contacts, for the two new faces together.", "The remaining notes are on the crystal's structure and ground state.", "The crystal lies 30 meV per atom above another structure of this formula, one built by analogy with a form of Sr₃TeO₆, in space group P-1 too but with its atoms arranged differently.", "Spin–orbit coupling takes the ground state's density of states at the Fermi level from 0.20 to 0.01 per eV per atom."], "on_the_method": {"known_error": "None applies, since it gives no value."}}, "run_times": {"this_property": ["The learned potential PET-OMat, first guess at the structure, which DFT may not use (20 atoms): 12 s on 4 vCPUs (AMD EPYC).", "The learned potential PET-OMat, screening and relaxations of candidate slabs, 3 runs (at most 96 atoms): from 2.0 min (1 face) to 9.6 min (12 faces) on 16 vCPUs (AMD EPYC), summing to 14 min.", "r²SCAN relaxation in a fixed cell, 5 runs (spin-polarised, cell with vacuum): from 5.7 min (40 atoms, 49 k-points, 7 steps) to 9.0 min (80 atoms, 25 k-points, 9 steps) on 16 vCPUs (AMD EPYC), summing to 34 min.", "r²SCAN single point, 9 runs (spin-polarised): from 82 s (20 atoms, 840 k-points) to 9.8 min (80 atoms, 49 k-points, cell with vacuum) on 16 vCPUs (AMD EPYC), summing to 46 min.", "r²SCAN relaxation in a fixed cell, 2 runs (60 atoms, 28 k-points, spin-polarised, cell with vacuum): 55 min (7 steps) and 98 min (12 steps) on 16 vCPUs (AMD EPYC).", "r²SCAN single point, 2 runs (60 atoms, 60 k-points, spin-polarised, cell with vacuum): 52 to 55 min each on 16 vCPUs (AMD EPYC).", "Together these used 94 vCPU-hours.", "These runs were for 7 cuts of its faces together."]}}